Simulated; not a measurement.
{"material": "amorphous SiO₂/largely crystalline HfO₂ with an oxide layer of 50% V and 50% W", "family": "dipole layers between amorphous silica and largely crystalline hafnia", "design": {"dopant": "V", "codopant": "W", "share": 50}, "added_cations_1e14_per_cm2": {"V": 3.63, "W": 3.63}, "method": "Learned potentials made this structure. NEP89 quenched the two films, and PET-MAD relaxed them, and then, with every mass set to 25 u, melted the middle of the stack at 5000 K, held it at 3200 K for 4.5 ps, cooled it to 1400 K in 9 ps and then to 100 K, and relaxed it. r²SCAN at 500 eV (PAW, Γ point, dipole correction) then relaxed it for up to 12 steps, towards 0.12 eV/Å. Atoms tagged 0 stayed where the potentials put them, and those tagged 2 moved as one body. The undoped stacks' and crystalline oxides' values were calculated beforehand in the DFT code, with the same PAW files. A threshold shift is the vacuum step of a blank, which is the same stack with a layer of HfO₂, less this stack's. Each film's order is measured by the strongest Bragg peak of its outermost 12 cations, which is 1 in a perfect crystal. With only that many atoms, even a glass has a sizeable peak by chance. They are mostly atoms that are held during the melt, so either film can be less ordered nearer the layer. A cell counts only if a chain of bonds to oxygen joins the silica to the hafnia. By our own rule, a bond is within 1.25 times the sum of two covalent radii, or 3.1 Å for Ag, Cd, Hg, Tl, Pb, Bi and Po. This test wasn't applied to the blank's cells, or to those of the check against measurements.", "check_against_measurements": "This method missed its check: for six elements, differences between mean shifts were 0.32 V off, where 0.25 was allowed and predicting no change gives 0.44. That supports a large change's direction, and not its size. The other quantities are unchecked. No measured shift was compared for V. No measured shift was compared for W.", "limits": "There is no silicon channel, gate metal or fixed charge, and the layer was put at the interface by hand. The potentials have no explicit long-range electrostatics. PET-MAD's energies favour large dipoles more than r²SCAN's do, so it probably exaggerates differences between layers. The slab's free faces can set its gap. The melt's height is fixed by an assumed volume for each oxide, which the added thickness mostly repeats.", "zero_of_the_shifts": "The blank only adds HfO₂ to HfO₂, which should shift nothing, yet its vacuum step lies 0.26 ± 0.05 V from that of the stack with no layer, for an unknown cause. So the zero of these shifts is unsure by about that much, and those from the blank were mostly more negative than the measured ones. This layer's mean shift is negative from the blank and positive from the stack with no layer, so the calculation doesn't show which way it moves a threshold.", "threshold_shift_of_all_cells_V": {"mean": -0.227, "standard_error": 0.069, "cells": 107, "mean_from_the_stack_with_no_layer": 0.031}, "left_out_of_the_mean_because": "the gap was under 0.2 eV", "r2SCAN": {"vacuum_step_hafnia_less_silica_eV": -0.784, "slab_gap_eV": 0.051, "highest_filled_state_shares": {"Si": 0.06, "O": 0.93, "Hf": 0.0, "V": 0.01, "W": 0.0}, "lowest_empty_state_shares": {"Si": 0.02, "O": 0.26, "Hf": 0.0, "V": 0.71, "W": 0.01}, "threshold_shift_V": -0.909, "largest_force_left_eV_per_angstrom": 0.099, "dopants": {"V": {"effective_coordination_number": 4.05, "oxygen_bond_angstrom": 1.729, "share_of_its_oxygens_on_Si": 0.41, "share_of_its_oxygens_on_Hf": 0.41}, "W": {"effective_coordination_number": 4.51, "oxygen_bond_angstrom": 1.834, "share_of_its_oxygens_on_Si": 0.21, "share_of_its_oxygens_on_Hf": 0.53}}, "strongest_Bragg_peak_of_the_outermost": {"Hf": 1.0, "Si": 0.62}, "fewest_bonds_to_cut_to_part_the_films": 4, "Si_O_Si_bridges": 40, "oxygens_on_one_Si": 16, "O_O_bonds": 0}, "structure_from_the_learned_potentials": {"cell_angstrom": [10.5, 10.5, 30.0], "elements": "Si O O O O O Si O O O O O Si Si O Si O O O Si O O O Si O Si Si Si O O Si Si O Si Si Si O O O Si Si O Si O O Si O O O O O Si O Si O O O O Si O Si O Si O O O O O O O O O O O O O O O Hf Hf O O O O O Hf Hf Hf Hf O O O O O O O Hf O Hf Hf O Hf O Hf Hf O O O O O Hf O O O O O O Hf O O O Hf O O Hf Hf O Hf O O Hf O Hf Hf O Hf O O O O O O Hf Hf O O O V O O O O W O O O O O O O W O W O V V V W O O O O O O", "tags": "110111110011111110000100100001110110001000001000001010101010001011100111111222121221212111212211212222212221112112122112121111122212212211122211111111111111111111111111111111", "positions_angstrom": [[9.075, 2.618, 11.146], [7.88, 5.881, 17.515], [5.498, 1.942, 7.571], [1.3, 9.892, 10.421], [8.062, 1.612, 11.838], [2.932, 8.648, 12.236], [2.428, 6.682, 9.19], [4.352, 2.219, 15.99], [8.62, 5.064, 6.472], [3.021, 6.167, 7.778], [3.204, 3.324, 11.559], [7.946, 8.241, 11.5], [1.96, 9.942, 11.818], [6.617, 0.988, 12.108], [3.012, 0.727, 12.041], [6.59, 8.804, 10.737], [3.582, 7.568, 9.895], [2.45, 4.68, 5.569], [6.457, 4.384, 7.8], [3.416, 8.642, 6.032], [3.221, 0.674, 7.211], [8.241, 5.973, 8.986], [1.993, 8.897, 6.828], [6.089, 3.212, 6.749], [9.313, 5.991, 13.39], [8.752, 9.887, 7.094], [2.376, 6.126, 6.263], [6.188, 8.374, 7.583], [5.011, 3.895, 5.746], [3.893, 1.622, 9.691], [10.253, 4.978, 12.411], [3.862, 1.828, 11.294], [9.232, 0.253, 5.794], [8.393, 5.276, 10.395], [9.382, 6.455, 17.436], [0.744, 7.982, 7.355], [3.233, 3.182, 7.564], [9.786, 8.64, 7.266], [1.053, 7.45, 8.872], [7.53, 5.58, 7.587], [8.826, 3.444, 6.373], [0.48, 1.343, 7.412], [0.002, 1.269, 5.852], [3.533, 9.895, 5.002], [2.187, 5.439, 10.278], [3.462, 3.5, 5.965], [7.404, 2.807, 5.901], [4.726, 8.61, 6.966], [8.807, 0.345, 8.413], [3.287, 2.171, 5.058], [7.378, 5.81, 11.572], [3.953, 1.818, 8.113], [9.417, 0.681, 13.922], [2.821, 0.724, 5.605], [9.874, 3.412, 12.355], [9.991, 2.781, 5.445], [5.355, 1.966, 11.913], [9.069, 2.975, 7.915], [3.932, 7.712, 11.47], [6.768, 6.92, 7.165], [9.789, 1.638, 8.472], [0.836, 6.633, 6.425], [0.519, 0.404, 14.308], [7.237, 9.408, 6.92], [9.897, 5.599, 10.956], [10.079, 1.966, 10.051], [8.148, 3.697, 10.368], [3.229, 7.18, 5.351], [1.272, 0.677, 5.091], [6.325, 8.469, 9.201], [6.664, 0.337, 13.619], [5.484, 8.089, 11.684], [1.076, 5.377, 21.075], [8.974, 5.494, 21.33], [4.083, 4.521, 13.945], [10.074, 5.445, 24.949], [2.017, 5.451, 24.988], [7.585, 3.703, 23.18], [2.668, 2.17, 19.48], [0.869, 0.196, 24.569], [10.294, 5.269, 16.744], [10.111, 3.695, 22.991], [2.018, 8.944, 24.988], [6.274, 5.416, 21.04], [4.818, 5.457, 24.93], [7.929, 1.918, 19.493], [3.449, 8.95, 23.453], [10.326, 3.784, 20.889], [2.64, 5.554, 19.66], [3.502, 8.803, 21.377], [4.82, 1.956, 24.931], [1.154, 2.275, 20.932], [10.111, 7.197, 22.992], [4.86, 7.202, 22.971], [9.03, 3.691, 19.379], [6.958, 0.052, 19.62], [8.702, 5.453, 23.476], [3.911, 7.163, 19.385], [8.701, 1.953, 23.476], [0.869, 7.198, 24.57], [7.587, 7.205, 23.18], [6.11, 0.205, 24.563], [4.819, 8.954, 24.927], [0.202, 0.448, 20.901], [0.87, 3.696, 24.57], [2.331, 0.197, 23.17], [4.859, 3.7, 22.975], [6.686, 3.522, 14.135], [1.323, 3.855, 18.904], [3.771, 5.431, 21.36], [6.111, 3.704, 24.563], [6.06, 9.024, 21.218], [4.629, 1.548, 18.926], [7.259, 5.455, 24.993], [3.814, 2.023, 21.302], [2.333, 3.7, 23.173], [10.074, 8.953, 24.948], [10.128, 9.667, 17.487], [5.487, 4.585, 16.45], [2.021, 1.946, 24.988], [6.401, 1.999, 20.989], [6.111, 7.204, 24.56], [6.511, 3.774, 19.178], [2.168, 0.274, 20.122], [5.182, 7.191, 20.918], [7.765, 5.397, 19.524], [1.908, 3.546, 16.068], [3.45, 1.949, 23.456], [7.261, 1.956, 24.998], [7.583, 0.206, 23.181], [5.207, 3.68, 20.876], [7.258, 8.956, 24.994], [3.449, 5.452, 23.456], [5.146, 0.318, 20.673], [2.33, 7.2, 23.168], [8.701, 8.955, 23.474], [8.815, 8.768, 21.25], [4.154, 9.63, 19.101], [3.898, 3.903, 19.251], [4.858, 0.203, 22.974], [10.078, 1.947, 24.944], [10.109, 0.193, 22.989], [10.466, 7.129, 20.872], [5.526, 2.798, 17.632], [7.21, 1.903, 17.601], [6.455, 10.376, 10.945], [6.473, 6.416, 14.019], [1.327, 4.559, 17.211], [9.634, 6.489, 19.097], [8.551, 8.941, 18.633], [8.113, 10.24, 16.084], [3.186, 10.329, 15.623], [5.638, 4.761, 14.683], [9.752, 0.65, 19.107], [0.396, 10.381, 15.818], [1.301, 5.155, 12.826], [6.863, 7.328, 19.64], [2.461, 5.728, 17.503], [9.819, 7.831, 16.747], [3.895, 6.174, 12.066], [2.728, 1.439, 15.924], [1.426, 9.29, 18.218], [7.843, 7.009, 12.97], [1.557, 7.253, 19.592], [2.74, 4.934, 11.844], [8.092, 10.239, 14.485], [7.591, 8.908, 19.989], [2.59, 8.925, 19.639], [0.978, 9.931, 13.138], [1.531, 1.676, 14.431], [8.212, 8.467, 14.025], [9.121, 1.923, 21.336], [0.832, 9.002, 20.974], [2.135, 1.443, 17.63]]}, "structure_after_r2SCAN": {"cell_angstrom": [10.5, 10.5, 30.0], "elements": "Si O O O O O Si O O O O O Si Si O Si O O O Si O O O Si O Si Si Si O O Si Si O Si Si Si O O O Si Si O Si O O Si O O O O O Si O Si O O O O Si O Si O Si O O O O O O O O O O O O O O O Hf Hf O O O O O Hf Hf Hf Hf O O O O O O O Hf O Hf Hf O Hf O Hf Hf O O O O O Hf O O O O O O Hf O O O Hf O O Hf Hf O Hf O O Hf O Hf Hf O Hf O O O O O O Hf Hf O O O V O O O O W O O O O O O O W O W O V V V W O O O O O O", "tags": "110111110011111110000100100001110110001000001000001010101010001011100111111222121221212111212211212222212221112112122112121111122212212211122211111111111111111111111111111111", "positions_angstrom": [[9.078, 2.713, 11.117], [7.762, 5.982, 17.46], [5.498, 1.942, 7.571], [1.297, 9.994, 10.404], [8.002, 1.773, 11.809], [2.828, 8.598, 12.194], [2.437, 6.679, 9.202], [4.246, 2.3, 15.897], [8.62, 5.064, 6.472], [3.021, 6.167, 7.778], [3.006, 3.268, 11.52], [7.894, 8.32, 11.497], [1.934, 9.95, 11.808], [6.571, 1.111, 12.035], [3.059, 0.669, 12.053], [6.559, 8.902, 10.722], [3.593, 7.609, 9.848], [2.45, 4.68, 5.569], [6.457, 4.384, 7.8], [3.416, 8.642, 6.032], [3.221, 0.674, 7.211], [8.29, 6.034, 8.932], [1.993, 8.897, 6.828], [6.089, 3.212, 6.749], [9.256, 6.071, 13.342], [8.752, 9.887, 7.094], [2.376, 6.126, 6.263], [6.188, 8.374, 7.583], [5.011, 3.895, 5.746], [3.858, 1.608, 9.68], [10.261, 5.095, 12.386], [3.791, 1.834, 11.276], [9.232, 0.253, 5.794], [8.433, 5.374, 10.355], [9.265, 6.553, 17.39], [0.744, 7.982, 7.355], [3.233, 3.182, 7.564], [9.786, 8.64, 7.266], [1.055, 7.441, 8.871], [7.53, 5.58, 7.587], [8.826, 3.444, 6.373], [0.48, 1.343, 7.412], [0.002, 1.269, 5.852], [3.533, 9.895, 5.002], [2.247, 5.465, 10.319], [3.462, 3.5, 5.965], [7.404, 2.807, 5.901], [4.726, 8.61, 6.966], [8.807, 0.345, 8.413], [3.287, 2.171, 5.058], [7.366, 5.9, 11.484], [3.953, 1.818, 8.113], [9.327, 0.655, 13.8], [2.821, 0.724, 5.605], [9.875, 3.526, 12.311], [9.991, 2.781, 5.445], [5.292, 2.067, 11.841], [9.069, 2.975, 7.915], [3.904, 7.744, 11.43], [6.768, 6.92, 7.165], [9.789, 1.638, 8.472], [0.836, 6.633, 6.425], [0.426, 0.446, 14.259], [7.237, 9.408, 6.92], [9.922, 5.71, 10.926], [10.062, 1.991, 10.049], [8.194, 3.799, 10.304], [3.229, 7.18, 5.351], [1.272, 0.677, 5.091], [6.315, 8.499, 9.197], [6.579, 0.43, 13.534], [5.422, 8.24, 11.672], [0.956, 5.464, 20.999], [8.856, 5.603, 21.27], [3.887, 4.462, 13.688], [9.947, 5.548, 24.897], [1.89, 5.554, 24.936], [7.458, 3.806, 23.128], [2.542, 2.266, 19.415], [0.742, 0.298, 24.517], [10.178, 5.362, 16.695], [9.985, 3.798, 22.939], [1.892, 9.047, 24.936], [6.168, 5.514, 21.003], [4.692, 5.56, 24.878], [7.838, 2.009, 19.435], [3.323, 9.053, 23.402], [10.193, 3.894, 20.856], [2.521, 5.66, 19.596], [3.329, 8.877, 21.315], [4.694, 2.059, 24.88], [1.046, 2.398, 20.861], [9.984, 7.3, 22.94], [4.733, 7.305, 22.919], [8.899, 3.793, 19.334], [6.85, 0.168, 19.583], [8.575, 5.556, 23.424], [3.823, 7.23, 19.31], [8.575, 2.056, 23.424], [0.743, 7.3, 24.518], [7.46, 7.308, 23.128], [5.983, 0.308, 24.511], [4.692, 9.057, 24.876], [0.091, 0.563, 20.866], [0.744, 3.799, 24.518], [2.204, 0.3, 23.118], [4.732, 3.803, 22.923], [6.542, 3.523, 13.944], [1.2, 3.947, 18.79], [3.652, 5.536, 21.295], [5.985, 3.807, 24.511], [5.903, 9.13, 21.128], [4.525, 1.649, 18.858], [7.132, 5.558, 24.941], [3.706, 2.123, 21.23], [2.207, 3.803, 23.121], [9.948, 9.056, 24.896], [10.034, 9.748, 17.468], [5.377, 4.634, 16.222], [1.894, 2.049, 24.936], [6.304, 2.134, 20.931], [5.985, 7.307, 24.508], [6.355, 3.903, 19.09], [2.056, 0.372, 20.073], [5.059, 7.276, 20.862], [7.64, 5.496, 19.47], [1.828, 3.642, 15.979], [3.324, 2.052, 23.404], [7.135, 2.059, 24.946], [7.457, 0.309, 23.13], [5.078, 3.798, 20.824], [7.132, 9.059, 24.942], [3.323, 5.555, 23.404], [5.062, 0.461, 20.621], [2.204, 7.303, 23.117], [8.575, 9.058, 23.422], [8.648, 8.833, 21.192], [4.053, 9.718, 19.027], [3.758, 3.993, 19.199], [4.731, 0.306, 22.923], [9.952, 2.05, 24.892], [9.983, 0.296, 22.937], [10.35, 7.238, 20.829], [5.42, 2.885, 17.568], [7.1, 2.01, 17.539], [6.458, 10.486, 10.871], [6.343, 6.377, 13.891], [1.218, 4.653, 17.127], [9.524, 6.595, 19.042], [8.415, 9.06, 18.566], [7.938, 10.38, 15.989], [3.026, 10.436, 15.528], [5.465, 4.737, 14.465], [9.656, 0.75, 19.05], [0.232, 10.473, 15.772], [1.306, 5.277, 12.815], [6.731, 7.42, 19.581], [2.329, 5.84, 17.439], [9.7, 7.929, 16.692], [3.961, 6.212, 12.015], [2.603, 1.556, 15.849], [1.329, 9.372, 18.155], [7.753, 7.056, 12.933], [1.459, 7.371, 19.577], [2.794, 4.924, 11.927], [7.974, 10.287, 14.402], [7.454, 8.997, 19.932], [2.5, 9.038, 19.586], [0.951, 9.962, 13.126], [1.381, 1.759, 14.36], [8.063, 8.479, 14.031], [9.009, 2.016, 21.276], [0.65, 9.122, 20.926], [2.03, 1.532, 17.557]]}, "notes_on_the_results": {"note": "This is one small cell. Its step scatters from cell to cell by 0.6 to 1.2 V, depending on the layer, so only the mean of many is a prediction. A state's shares are as the DFT code divides it among the atoms, and another division would give other shares. In 26 of the 107 cells in the mean, cutting 3 bonds or fewer would part the two films. The other 81 have a mean shift of −0.27 ± 0.08 V."}, "run_times": ["melt and quench of 2 cells with the learned potential PET-MAD, 64 runs (174 atoms): 2,150 to 5,982 s each on 4 vCPUs (AMD EPYC, Intel Xeon).", "r²SCAN relaxation, 128 runs (174 atoms): 134 to 1,128 s each on 16 vCPUs (AMD EPYC, Intel Xeon).", "HSE06 single point (174 atoms): 727 s on 16 vCPUs (AMD EPYC)."]}